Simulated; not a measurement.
{"formula": "Li3Pm2ErS6", "space_group": "C2/m", "property": "relaxed structure and formation energy", "method": {"name": "r²SCAN", "program": "our DFT code", "known_error": "On compounds of trivalent lanthanides with 4f in the core in our tests, it missed measured volumes by 1.5% and five formation enthalpies by 0.1 eV per atom on average. Its competing phases and elements may have used any of our builds. Put on one zero, their energies agreed within 0.13 meV per atom in nine of ten, but about one magnetic run in fifty ended in another state."}, "notes": ["A learned potential took the relaxation's first steps, and DFT finished it. No distortion of lower symmetry was looked for, except any that an order of spins or orbitals brings, so the crystal may be unstable against one.", "The hull is built from a list of measured and predicted phases of these elements, in the same method. Most of those were relaxed by a learned potential and then loosely by DFT, which in a few left the potential's cell as it was.", "The density takes Pm's mass number as 145.", "A label such as Li1 counts that element's sites, in the structure's order.", "The formation energy is relative to bcc Li, double hcp Pm, hcp Er (taken without spin, though weak 5d moments would lower that metal by about 20 meV per atom in r²SCAN with 4f frozen) and orthorhombic S₈.", "Our list of phases has no other structure of this formula, so none was compared.", "Pm and Er are calculated as trivalent, with their 4f electrons held in the core, so those moments and levels are left out. Their PAW files are pslibrary's, regenerated with an added f projector that was set by agreement with VASP.", "Holding 4f in the core leaves false steps in formation energy from one lanthanide to the next. The energy above the hull mostly cancels these steps. A frozen 4f shell overstates the lanthanides' contraction. In our r²SCAN tests against measured cells, insulators' volumes were typically 2% too large with Pr or Nd and 1 to 2% too small with Dy to Tm, against 0.5% too large with Y, La or Lu.", "Promethium has no stable isotope, so this crystal is radioactive.", "The gap in r²SCAN is usually too narrow, but the 4f levels that are left out, above all Pr's and Tb's, can really lie inside a wide gap, and make the real one narrower still."], "structure": {"cell": {"a": 6.881, "b": 11.94, "c": 6.598, "beta": 110.1}, "sites": [["Li", "2a", 0, 0, 0], ["Li", "4g", 0, 0.3419, 0], ["Pm", "4h", 0, 0.1673, 0.5], ["Er", "2d", 0, 0.5, 0.5], ["S", "4i", 0.2589, 0, 0.7509], ["S", "8j", 0.2449, 0.3385, 0.7525]], "relaxed_in": "r²SCAN", "before_relaxation": {"source": "a calculated one from the Alexandria database", "space_group": "C2/m", "cell": {"a": 6.891, "b": 11.954, "c": 6.599, "beta": 110.17}, "sites": [["Li", "2a", 0, 0, 0], ["Li", "4g", 0, 0.3405, 0], ["Pm", "4h", 0, 0.1672, 0.5], ["Er", "2d", 0, 0.5, 0.5], ["S", "4i", 0.2587, 0, 0.7518], ["S", "8j", 0.2458, 0.3381, 0.7534]]}}, "values": {"formation_energy_eV_per_atom": -2.082, "energy_above_hull_meV_per_atom": 6, "band_gap_eV": 2.23, "gap_is_direct": false, "least_direct_gap_eV": 2.67, "density_g_per_cm3": 4.37, "volume_Å3_per_atom": 21.21, "magnetic_order_without_4f_moments": "none", "dimensions_of_bonding": 3, "is_polar": false, "nearest_neighbours_Å": {"Li–S": 2.67, "Er–S": 2.72, "Pm–S": 2.8}, "neighbours": {"Li1": "6 S (4 at 2.74 and 2 at 2.81 Å) [LiS₆ octahedron, angles 87 to 93°]", "Li2": "6 S (2 at 2.67, 2 at 2.72 and 2 at 2.90 Å) [LiS₆ octahedron, angles 84 to 93°]", "Pm": "6 S (2 at 2.80 and 4 at 2.81 Å) [PmS₆ octahedron, angles 86 to 92°]", "Er": "6 S at 2.72 Å [ErS₆ octahedron]", "S1": "3 Li (2 at 2.67 and 1 at 2.81 Å), 1 Er at 2.72 Å and 2 Pm at 2.81 Å", "S2": "3 Li (1 at 2.72, 1 at 2.74 and 1 at 2.90 Å), 1 Er at 2.72 Å and 2 Pm at 2.80 and 2.81 Å"}, "shortest_distances_of_other_pairs_Å": {"Li–Li": 3.78, "Li–Er": 3.8, "Li–Pm": 3.86, "Pm–Pm": 3.97, "Pm–Er": 3.97}, "lowest_mixture_of_other_formulas": [{"formula": "Pm2S3", "space_group": "Pnma", "share_of_atoms": 0.417, "formation_energy_eV_per_atom": -2.397, "structure_is_by_analogy": true}, {"formula": "LiErS2", "space_group": "R-3m", "share_of_atoms": 0.333, "formation_energy_eV_per_atom": -2.135, "structure_is_from": "the Materials Project"}, {"formula": "Li2S", "space_group": "Fm-3m", "share_of_atoms": 0.25, "formation_energy_eV_per_atom": -1.511, "structure_is_from": "the Materials Project"}], "energy_above_that_mixture_meV_per_atom": 6}, "notes_on_the_results": {"notes": ["Through its 6 S, each Li shares edges with 6 Li, 4 Pm and 2 Er, and corners with 4 Pm and 2 Er. Through its 6 S, Pm shares edges with 6 Li, 3 Pm and 3 Er, and corners with 6 Li. Through its 6 S, Er shares edges with 6 Li and 6 Pm, and corners with 6 Li.", "No moments survive from a start with parallel spins.", "The band gap is indirect, from Γ to the zone-boundary point k = (0, 1, 0). The least direct gap lies at the zone-boundary point k = (0.5, 0.5, −0.5). Here k is in the reciprocal axes of the conventional cell."]}, "run_times": {"relaxation_and_ground_state": ["The learned potential PET-OMat, first guess at the structure, which DFT may not use (12 atoms): 8 s on 4 vCPUs (Intel Xeon).", "Our DFT code, r²SCAN single point, 2 runs (12 atoms): 13 s (180 k-points) and 23 s (36 k-points, spin-polarised) on 4 vCPUs.", "Our DFT code, r²SCAN relaxation (12 atoms, 36 k-points, 6 steps): 18 s on 4 vCPUs (Intel Xeon).", "Our DFT code, r²SCAN single point with band energies (12 atoms, 36 k-points, bands at 97 k-points): 12 s on 16 vCPUs (Intel Xeon).", "Our DFT code, r²SCAN single point with band energies, 2 runs (12 atoms, 36 k-points): 20 s (bands at 34 k-points) and 29 s (bands at 47 k-points) on 4 vCPUs (Intel Xeon).", "Together these used 11 vCPU-minutes."]}}